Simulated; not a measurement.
{"formula": "Ba2B6O9(OH)4", "space_group": "P2_1", "property": "an insulator's quasiparticle gap, as photoemission measures it", "method": {"name": "G₀W₀, starting from the crystal as relaxed in r²SCAN", "program": "dft", "settings": {"start": "r²SCAN"}, "as_run": ["G₀W₀ from r²SCAN, by the DFT code, on the structure that r²SCAN relaxed in the DFT code, with the screening's full dependence on frequency and without spin–orbit coupling or phonons."], "by_quantity": ["band gap, least direct gap: G₀W₀ from r²SCAN"], "in_general": "One step of many-body perturbation theory corrects a starting functional's band edges for screened exchange and correlation. Excitons, phonons and spin–orbit coupling, which usually lower absorption edges, are left out. Started from r²SCAN it averaged 0.1 eV above 24 simple solids' measured gaps, and started from HSE06 0.3, scattering by 0.2. From r²SCAN, shallow filled d levels left gaps too narrow, by 1.4 eV in CuCl and 0.5 in ZnO, probably partly because our basis is incomplete. The DFT code calculates the quasiparticle levels. Our own scripts extrapolate them in plane waves and k-points, interpolate the corrections onto the crystal's denser bands, and for heavy atoms may estimate spin–orbit coupling from its effect in r²SCAN.", "caveats": ["Leaving out phonons usually makes such a gap too wide, but G₀W₀ itself can fall short here, and the two errors then partly cancel: against measured gaps with the phonons' narrowing removed, G₀W₀ from r²SCAN was 0.3 eV too narrow in MgO and 0.9 in LiF."]}, "notes": ["G₀W₀ from r²SCAN, by the DFT code, on the structure that r²SCAN relaxed in the DFT code, with the screening's full dependence on frequency and without spin–orbit coupling or phonons."], "caution": "Some of these results are doubtful; see the notes after them.", "structure": {"cell": {"a": 6.837, "b": 8.721, "c": 8.474, "beta": 100.68}, "sites": [["Ba", "2a", 0.1952, 0, 0.2822], ["Ba", "2a", 0.2458, 0.1397, 0.7638], ["H", "2a", 0.184, 0.8017, 0.6051], ["H", "2a", 0.3228, 0.5477, 0.7381], ["H", "2a", 0.3789, 0.8387, 0.0062], ["H", "2a", 0.4416, 0.2692, 0.2095], ["B", "2a", 0.0721, 0.3544, 0.0574], ["B", "2a", 0.0955, 0.3638, 0.3667], ["B", "2a", 0.1403, 0.6344, 0.0527], ["B", "2a", 0.355, 0.5699, 0.4089], ["B", "2a", 0.367, 0.463, 0.9636], ["B", "2a", 0.4577, 0.2935, 0.4526], ["O", "2a", 0.0083, 0.5158, 0.0344], ["O", "2a", 0.0375, 0.2944, 0.2075], ["O", "2a", 0.063, 0.7747, 0.0794], ["O", "2a", 0.0823, 0.8736, 0.5573], ["O", "2a", 0.162, 0.5273, 0.3614], ["O", "2a", 0.2507, 0.2705, 0.4657], ["O", "2a", 0.2669, 0.465, 0.7924], ["O", "2a", 0.2802, 0.337, 0.039], ["O", "2a", 0.3351, 0.6137, 0.0411], ["O", "2a", 0.4087, 0.7232, 0.4078], ["O", "2a", 0.4171, 0.9459, 0.0173], ["O", "2a", 0.4879, 0.721, 0.6908], ["O", "2a", 0.4973, 0.962, 0.5481]], "relaxed_in": "r²SCAN", "starting_structure": "a measured one from the Crystallography Open Database"}, "values": {"band_gap_by_G₀W₀_from_r²SCAN_in_eV": 8.69, "least_direct_gap_by_G₀W₀_from_r²SCAN_in_eV": 8.69, "excess_of_the_least_direct_gap_over_the_band_gap_by_G₀W₀_from_r²SCAN_in_eV": 0}, "notes_on_the_results": {"notes": ["Band gap by G₀W₀: 8.69 eV, direct, at Γ. Other k-points, in another valley or along a flat band, lie so near an edge in energy that whether the gap is direct is too close to tell. Taken at face value, the valence band is 0.02 eV lower at the zone-boundary point k = (0, 0, 0.5) than at Γ. Here k is in the reciprocal axes of the conventional cell.", "In r²SCAN, G₀W₀'s two edge states lie 6.06 eV apart. With bare exact exchange in place of r²SCAN's exchange and correlation they would lie 15.8 eV apart, so screening takes back 7.1 eV. The quasiparticles' weights Z are 0.81 at the top and 0.87 at the bottom.", "Convergence: 16 k-points, with the screening and the empty bands cut off at 100 eV, give an unconverged 8.01 eV. Extrapolating the mesh, from 8 and 16 points, changes that by 0.00 eV. Extrapolating the basis, by runs with harder PAW files and cutoffs of up to 260 eV on a coarser mesh, and by a remainder that is fitted to higher cutoffs in small cells, changes it by +0.68 eV. The numerical error is about ±0.10 eV, mostly from the basis.", "Leaving out phonons usually makes such a gap too wide, but G₀W₀ itself can fall short here, and the two errors then partly cancel: against measured gaps with the phonons' narrowing removed, G₀W₀ from r²SCAN was 0.3 eV too narrow in MgO and 0.9 in LiF. Spin–orbit coupling changes r²SCAN's gap by under 0.02 eV."], "on_the_method": {"caveats": ["The numerical error is about ±0.10 eV, mostly from the basis."], "uncertainty_of_the_calculation": {"band gap": "0.1 eV"}}}, "run_times": {"this_calculation": ["G₀W₀@r²SCAN quasiparticle energies with their ground state, 2 runs (50 atoms): 52 s (2 k-points, 2,510 bands, 165 eV screening cutoff) and 2.0 min (8 k-points, 1,247 bands, 100 eV screening cutoff) on 16 vCPUs.", "G₀W₀@r²SCAN quasiparticle energies with their ground state, 2 runs (50 atoms): 2.1 min (16 k-points, 1,247 bands, 100 eV screening cutoff) and 3.1 min (2 k-points, 4,847 bands, 260 eV screening cutoff) on 60 vCPUs.", "G₀W₀@r²SCAN quasiparticle energies with their ground state, 2 runs (50 atoms, 2 k-points): 1.7 min (1,247 bands, 100 eV screening cutoff) and 4.0 min (1,333 bands, 105 eV screening cutoff) on 4 vCPUs (Intel Xeon).", "r²SCAN single point with band energies (50 atoms, 24 k-points, bands at 4 k-points): 17 s on 16 vCPUs (Intel Xeon).", "r²SCAN+SOC single point with band energies (50 atoms, 24 k-points, with a search for the band edges over many further k-points): 47 s on 16 vCPUs (AMD EPYC).", "Together these used 6.7 vCPU-hours."]}}